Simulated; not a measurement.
{"material": "amorphous Nb₀.₈Ba₀.₂O₁.₆N₀.₄ on 4H-SiC", "family": "amorphous insulators on GaN and silicon carbide", "design": {"channel": "4H-SiC", "host": "Nb", "guest": "Ba", "share": 0.2, "nitrogen": 0.2}, "what": "one cell of amorphous Nb₀.₈Ba₀.₂O₁.₆N₀.₄", "formula": "Ba7Nb28N14O56", "method": "Quenched from the melt with the learned potential PET-MAD, which also gave the vibrations, and relaxed with its cell in r²SCAN (our DFT code). The gap with vibrations is from one snapshot, so its difference from the gap at rest is noisy. A gap is at Γ. It passes over one filled level for every 20 anions, and up to as many empty ones that are spread over fewer than ten atoms. The optical permittivity is from r²SCAN in VASP.", "check_against_measurements": {"summary": "Barriers for holes were compared with 18 photoemission values from three groups, mostly of simple oxides on GaN. A change of insulator within one group's values was 0.63 eV off, against 1.03 eV for predicting no change, but among the metal oxides alone it was hardly better than predicting no change. Barriers for electrons failed the same check (1.6 eV off, no better than no change), and oxynitrides, the interface's own dipole and the other properties are unchecked.", "properties": {"barrier for holes": {"bar": "missed, with an error in a change of 0.63 eV, where 0.5 was allowed and predicting no change gives 1.03", "least_change_taken_as_resolved": "0.65 eV"}}, "failed": {"barrier for electrons": "an error in a change of 1.63 eV, against a bar of 0.50 and 1.60 for predicting no change"}}, "known_limit": "Against 12 measured cases on GaN and SiC, ten of this method's conduction edges were within about 0.8 eV, as often high as low. MgO's was about 3 eV too low, and that of an oxide of Al and Ti 1.5 eV too high. So a change in the barrier for electrons between insulators was no better than predicting none.", "caveats": ["By our own rule, a cell is partly crystallised if its cations' strongest Bragg peak is over half a perfect crystal's. Glassy ones have 0.15 to 0.4 of it, and some lie between.", "The hybrid's gaps of these glasses can miss those of real films by about 2 eV either way. Silica's is 9.9 eV against a measured 8.9 (Afanas'ev and Stesmans, 2000), and MgO's barriers on GaN are 2.3 eV for holes and 0.1 for electrons, against a measured 1.2 and 2.8 (Supardan and colleagues, 2019)."], "quench_ps": 14.4, "partly_crystallised": false, "gap_ev": {"r2scan": 3.037, "hse06": 3.901, "dielectric_dependent_pbe0": 4.482, "dielectric_dependent_pbe0_with_vibrations": 4.284}, "cations": {"Ba": {"anions_around": 6.714, "median_bond_angstrom": 2.784}, "Nb": {"anions_around": 5.179, "median_bond_angstrom": 1.964}}, "largest_force_left_ev_angstrom": 0.027, "structure_from_learned_potential": {"lattice_angstrom": [[12.29, 0.0, 0.0], [0.0, 12.29, 0.0], [0.0, 0.0, 12.29]], "sites_fractional": [["O", 0.3992, 0.0069, 0.0867], ["O", 0.979, 0.8455, 0.4802], ["O", 0.2628, 0.4157, 0.0746], ["O", 0.446, 0.5762, 0.5971], ["O", 0.9933, 0.5945, 0.1186], ["O", 0.9882, 0.248, 0.3658], ["Nb", 0.3023, 0.3247, 0.5732], ["Nb", 0.8999, 0.1528, 0.4588], ["Nb", 0.1792, 0.0985, 0.5806], ["Nb", 0.1053, 0.3456, 0.4155], ["Nb", 0.1109, 0.9791, 0.8249], ["Ba", 0.6512, 0.7262, 0.2351], ["Nb", 0.6877, 0.2562, 0.6487], ["N", 0.8753, 0.4573, 0.2518], ["O", 0.0613, 0.0526, 0.1077], ["O", 0.029, 0.4987, 0.4189], ["Nb", 0.1048, 0.893, 0.4042], ["N", 0.1885, 0.0042, 0.7021], ["O", 0.9127, 0.5715, 0.5948], ["Nb", 0.9837, 0.568, 0.2754], ["O", 0.3553, 0.811, 0.9655], ["O", 0.5908, 0.1641, 0.5864], ["Nb", 0.4463, 0.5248, 0.4453], ["Ba", 0.2348, 0.3836, 0.8673], ["O", 0.8187, 0.161, 0.1874], ["O", 0.7904, 0.2432, 0.5095], ["N", 0.1638, 0.368, 0.2807], ["O", 0.154, 0.6664, 0.5628], ["O", 0.4117, 0.774, 0.2642], ["O", 0.3896, 0.5396, 0.8992], ["Nb", 0.8781, 0.3379, 0.8826], ["Nb", 0.0024, 0.2521, 0.6772], ["O", 0.5346, 0.8302, 0.0934], ["Nb", 0.8615, 0.8778, 0.3728], ["O", 0.9011, 0.9473, 0.9962], ["O", 0.7203, 0.649, 0.7173], ["N", 0.0639, 0.8077, 0.0892], ["O", 0.4479, 0.0706, 0.3113], ["Nb", 0.4499, 0.1875, 0.7474], ["O", 0.7078, 0.0472, 0.0064], ["O", 0.734, 0.8153, 0.4071], ["N", 0.0093, 0.127, 0.5759], ["O", 0.4794, 0.0434, 0.7493], ["Nb", 0.9681, 0.9148, 0.1356], ["O", 0.5694, 0.1649, 0.1318], ["O", 0.751, 0.999, 0.7973], ["O", 0.3791, 0.8162, 0.5769], ["Ba", 0.4689, 0.0041, 0.5154], ["N", 0.8376, 0.0275, 0.4091], ["O", 0.9102, 0.6806, 0.3276], ["Ba", 0.5692, 0.9159, 0.8877], ["O", 0.8395, 0.8635, 0.2097], ["O", 0.16, 0.255, 0.6788], ["Nb", 0.3032, 0.3987, 0.2117], ["N", 0.9106, 0.4163, 0.0067], ["O", 0.0197, 0.3072, 0.8333], ["O", 0.371, 0.21, 0.8654], ["N", 0.3302, 0.6317, 0.4399], ["N", 0.2596, 0.6841, 0.7462], ["O", 0.6576, 0.3949, 0.607], ["Nb", 0.3263, 0.6853, 0.5952], ["N", 0.0208, 0.941, 0.2909], ["O", 0.3424, 0.1641, 0.6089], ["O", 0.3806, 0.3568, 0.6976], ["O", 0.4072, 0.3749, 0.4673], ["O", 0.7296, 0.5902, 0.0958], ["Nb", 0.7211, 0.185, 0.0844], ["Nb", 0.3614, 0.6819, 0.8704], ["Nb", 0.0774, 0.5396, 0.5745], ["Nb", 0.8485, 0.5885, 0.7352], ["N", 0.1932, 0.4344, 0.5398], ["O", 0.4878, 0.7167, 0.8051], ["Ba", 0.0098, 0.2575, 0.1493], ["Nb", 0.803, 0.4649, 0.1118], ["O", 0.5792, 0.5563, 0.3923], ["Nb", 0.2133, 0.03, 0.0923], ["O", 0.9422, 0.6719, 0.8186], ["Nb", 0.2918, 0.6787, 0.2938], ["O", 0.407, 0.2895, 0.2254], ["O", 0.2638, 0.1609, 0.1459], ["O", 0.9853, 0.0686, 0.8248], ["Ba", 0.7801, 0.468, 0.4544], ["O", 0.9914, 0.3622, 0.5781], ["O", 0.0848, 0.5321, 0.7303], ["Nb", 0.1264, 0.6705, 0.0896], ["N", 0.8255, 0.2081, 0.9538], ["O", 0.7045, 0.3467, 0.0948], ["O", 0.1528, 0.6012, 0.2427], ["O", 0.8402, 0.2469, 0.7228], ["O", 0.2479, 0.9149, 0.1794], ["O", 0.2105, 0.0144, 0.9385], ["Nb", 0.4308, 0.1348, 0.1848], ["O", 0.0865, 0.8293, 0.8209], ["O", 0.8019, 0.456, 0.802], ["O", 0.2041, 0.2349, 0.4669], ["Nb", 0.8347, 0.0521, 0.9015], ["Nb", 0.3895, 0.8416, 0.1149], ["Ba", 0.5642, 0.5028, 0.7735], ["N", 0.1975, 0.0028, 0.4662], ["N", 0.1616, 0.6263, 0.9411], ["O", 0.3741, 0.5232, 0.2744], ["O", 0.2854, 0.7009, 0.126], ["O", 0.5907, 0.2632, 0.7772], ["O", 0.1942, 0.7777, 0.3539], ["Nb", 0.1075, 0.673, 0.8108]]}, "structure_after_r2scan": {"lattice_angstrom": [[11.693, -0.186, -0.176], [-0.186, 12.523, -0.175], [-0.176, -0.175, 12.647]], "sites_fractional": [["O", 0.411, 0.0055, 0.0941], ["O", 0.9792, 0.8626, 0.471], ["O", 0.2539, 0.4255, 0.0842], ["O", 0.4539, 0.5819, 0.6031], ["O", 0.9869, 0.5823, 0.121], ["O", 0.9683, 0.2514, 0.3656], ["Nb", 0.3028, 0.3304, 0.5733], ["Nb", 0.8839, 0.1515, 0.4543], ["Nb", 0.1706, 0.1055, 0.5791], ["Nb", 0.097, 0.3469, 0.4152], ["Nb", 0.1222, 0.9722, 0.8195], ["Ba", 0.661, 0.6974, 0.2303], ["Nb", 0.6798, 0.2587, 0.653], ["N", 0.8552, 0.4723, 0.2427], ["O", 0.06, 0.0321, 0.0949], ["O", 0.0181, 0.4982, 0.4179], ["Nb", 0.108, 0.9019, 0.3948], ["N", 0.185, 0.0181, 0.6969], ["O", 0.9033, 0.5671, 0.5912], ["Nb", 0.9836, 0.5701, 0.2811], ["O", 0.3602, 0.8041, 0.9809], ["O", 0.5665, 0.1687, 0.5958], ["Nb", 0.4516, 0.5322, 0.4547], ["Ba", 0.2283, 0.3869, 0.874], ["O", 0.8053, 0.1953, 0.1807], ["O", 0.7699, 0.2336, 0.5081], ["N", 0.1587, 0.3693, 0.286], ["O", 0.1549, 0.6645, 0.57], ["O", 0.4227, 0.7788, 0.2718], ["O", 0.395, 0.5373, 0.9132], ["Nb", 0.8848, 0.3337, 0.9004], ["Nb", 0.9914, 0.2608, 0.6699], ["O", 0.5502, 0.8283, 0.1067], ["Nb", 0.8518, 0.8828, 0.3655], ["O", 0.8784, 0.928, 0.0062], ["O", 0.7152, 0.6295, 0.7217], ["N", 0.0614, 0.7916, 0.0933], ["O", 0.4673, 0.0928, 0.303], ["Nb", 0.4413, 0.1857, 0.7449], ["O", 0.6972, 0.0601, 0.0042], ["O", 0.7272, 0.807, 0.3987], ["N", 0.9955, 0.1311, 0.5719], ["O", 0.4671, 0.0463, 0.7556], ["Nb", 0.9609, 0.899, 0.1356], ["O", 0.5624, 0.1992, 0.1096], ["O", 0.7424, 0.99, 0.8061], ["O", 0.3871, 0.8206, 0.5989], ["Ba", 0.4555, 0.0079, 0.5037], ["N", 0.8162, 0.0272, 0.3986], ["O", 0.9209, 0.6901, 0.3219], ["Ba", 0.5506, 0.9226, 0.8957], ["O", 0.8262, 0.8547, 0.2086], ["O", 0.1566, 0.2608, 0.6679], ["Nb", 0.2998, 0.4093, 0.2173], ["N", 0.9635, 0.4022, 0.0089], ["O", 0.0184, 0.3058, 0.8183], ["O", 0.3552, 0.2169, 0.8549], ["N", 0.3395, 0.647, 0.4479], ["N", 0.2688, 0.674, 0.7536], ["O", 0.6619, 0.3962, 0.6158], ["Nb", 0.3337, 0.6892, 0.6065], ["N", 0.0191, 0.9459, 0.2811], ["O", 0.3377, 0.1712, 0.6059], ["O", 0.3797, 0.3646, 0.6979], ["O", 0.4111, 0.3841, 0.4724], ["O", 0.7478, 0.589, 0.0645], ["Nb", 0.722, 0.2032, 0.0631], ["Nb", 0.3672, 0.6756, 0.8844], ["Nb", 0.0711, 0.539, 0.5761], ["Nb", 0.8493, 0.5739, 0.7345], ["N", 0.1901, 0.4373, 0.5394], ["O", 0.5001, 0.7146, 0.8278], ["Ba", 0.0204, 0.2359, 0.1499], ["Nb", 0.8389, 0.481, 0.0921], ["O", 0.591, 0.5562, 0.4035], ["Nb", 0.2191, 0.0165, 0.0858], ["O", 0.9397, 0.67, 0.8174], ["Nb", 0.2982, 0.6831, 0.3049], ["O", 0.3981, 0.2968, 0.2243], ["O", 0.2611, 0.1524, 0.1387], ["O", 0.9869, 0.0423, 0.8388], ["Ba", 0.7772, 0.4421, 0.4492], ["O", 0.9759, 0.3668, 0.5738], ["O", 0.0768, 0.5312, 0.7281], ["Nb", 0.1304, 0.6618, 0.0907], ["N", 0.8561, 0.192, 0.9569], ["O", 0.7398, 0.3591, 0.0247], ["O", 0.1543, 0.5994, 0.2463], ["O", 0.8312, 0.2364, 0.7189], ["O", 0.2515, 0.9125, 0.1802], ["O", 0.2272, 0.9994, 0.9354], ["Nb", 0.4346, 0.1466, 0.1796], ["O", 0.0999, 0.8244, 0.8068], ["O", 0.8122, 0.4494, 0.8132], ["O", 0.1977, 0.2408, 0.4637], ["Nb", 0.8342, 0.0372, 0.9112], ["Nb", 0.4001, 0.8402, 0.1261], ["Ba", 0.5646, 0.4919, 0.7878], ["N", 0.2014, 0.0123, 0.465], ["N", 0.1651, 0.6308, 0.9426], ["O", 0.3792, 0.5309, 0.288], ["O", 0.2907, 0.6982, 0.1368], ["O", 0.5894, 0.2653, 0.7811], ["O", 0.1966, 0.7832, 0.3559], ["Nb", 0.1096, 0.671, 0.8122]]}, "run_times": ["r²SCAN and HSE06 on the channel's crystal in our DFT code (8 atoms): 8 s on 16 vCPUs (Intel Xeon).", "melt, quench and vibrations of the glass with PET-MAD, 6 runs (105 atoms): 2,653 to 2,904 s each on 4 vCPUs (AMD EPYC).", "r²SCAN relaxation of the glass in our DFT code, 6 runs (105 atoms): 193 to 1,558 s each on 16 vCPUs (AMD EPYC, Intel Xeon).", "levels of the glass in our DFT code, once with HSE06 and twice with dielectric-dependent PBE0, 6 runs (105 atoms): 345 to 548 s each on 16 vCPUs (AMD EPYC, Intel Xeon).", "melt and quench of the insulator on the channel with PET-MAD, 10 runs (269 atoms): 1,257 to 3,657 s each on 16 vCPUs (AMD EPYC).", "r²SCAN relaxation of the stack in our DFT code, 10 runs (365 atoms): 200 to 943 s each on 16 vCPUs (AMD EPYC, Intel Xeon)."]}